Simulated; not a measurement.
{"formula": "Mg3Zr3N", "space_group": "Fd-3m", "property": "magnetic moments under pressure", "method": {"name": "r²SCAN, from cells of slightly less and more volume with the shape and atoms relaxed, at 0 K", "program": "dft", "known_error": "In our tests of r²SCAN on three strongly magnetic metals, the net moment's fall with pressure was within 12% of the measured one in two of them, but three times too small in YFe₂, and in 29 crystals whose d ln m/d ln V was 1 or more, another meta-GGA found no magnetic order in half, and typically differed by a factor of two in the rest."}, "caution": "The crystal's structure or ground state is in some doubt; see the notes after the results.", "structure": {"origin_choice": 2, "cell": {"a": 12.786}, "sites": [["Mg", "16c", 0, 0, 0], ["Mg", "32e", 0.2099, 0.2099, 0.2099], ["Zr", "48f", 0.4494, 0.125, 0.125], ["N", "16d", 0.5, 0.5, 0.5]], "relaxed_in": "r²SCAN", "starting_structure": "a calculated one from the Alexandria database"}, "values": {"log_moment_slope_with_log_volume": 0.38, "hydrostatic_bulk_modulus_GPa": 96.1}, "ground_state": {"method": "r²SCAN", "program": "dft", "energy_above_hull_meV_per_atom": 93, "magnetic_order": "ferromagnetic", "kind_of_order_is_decided_in_this_method": false}, "notes_on_the_results": {"notes": ["With 2% less and more volume (steps of 0.02 in ln V), and the shape and atoms relaxed, in the same magnetic order, the pressure changes by +2.00 and −1.84 GPa, which is a bulk modulus of 96.1 GPa.", "The integral of the spin density's size, which is 0.15 μB per atom, changes by −0.92% when squeezed and by +0.59% when stretched, so d ln m/d ln V is 0.38. The net moment changes by −0.003 and −0.001 μB per formula unit.", "The remaining notes are on the crystal's structure and ground state.", "The magnetic order is undecided, since a rougher run with opposed spins, which are slight within the atomic spheres, ended near or below parallel spins and wasn't followed up. DFT often gives a metal weak moments that the real one lacks, so this one's may not be real."]}, "run_times": {"this_property": ["r²SCAN relaxation in a fixed cell, 3 runs (28 atoms, 6×6×6 k-mesh, spin-polarised, 3 steps): 30 s to 2.0 min each on 16 vCPUs, summing to 3.8 min."]}}